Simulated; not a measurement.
{"formula": "Ca3Au2In9", "space_group": "Immm", "property": "relaxed structure and formation energy", "method": {"name": "r²SCAN", "program": "dft", "known_error": "On alloys and other crystals with few anions or none in our tests, it missed measured formation enthalpies by 0.05 eV per atom and volumes by 1.5% on average. Its competing phases and elements may have used any of our builds. Put on one zero, their energies agreed within 0.13 meV per atom in nine of ten, but about one magnetic run in fifty ended in another state."}, "notes": ["The values with spin–orbit coupling rest on a further run, with no atom moved. All the others leave it out.", "The hull is built from a list of measured and predicted phases of these elements, in the same method. Most of those were relaxed by a learned potential and then loosely by DFT, which in a few left the potential's cell as it was.", "In our tests the cohesive energies of 22 transition metals missed by 0.4 eV per atom on average, and a compound carries its elements' errors in proportion.", "The states at the Fermi level are averaged over about 0.1 eV.", "A label such as Ca1 counts that element's sites, in the structure's order.", "The formation energy is relative to fcc Ca, fcc Au and tetragonal In.", "Our list of phases has no other structure of this formula, so none was compared."], "values": {"formation_energy_eV_per_atom": -0.452, "energy_above_hull_meV_per_atom": 58, "cohesive_energy_eV_per_atom": 2.93, "band_gap_eV": 0.0, "states_at_fermi_level_per_eV_per_atom": 0.28, "unenhanced_sommerfeld_coefficient_mJ_per_K2_per_mol_of_atoms": 0.65, "density_g_per_cm3": 7.4, "volume_Å3_per_atom": 24.8, "magnetic_order": "none", "formation_energy_with_spin_orbit_eV_per_atom": -0.457, "band_gap_with_spin_orbit_eV": 0.0, "states_at_fermi_level_with_spin_orbit_per_eV_per_atom": 0.28, "dimensions_of_bonding": 3, "is_polar": false, "nearest_neighbours_Å": {"In–In": 2.87, "Au–In": 2.9, "Ca–Au": 3.25, "Ca–In": 3.39}, "neighbours": {"Ca1": "12 In (8 at 3.39 and 4 at 3.67 Å)", "Ca2": "2 Au at 3.25 Å and 12 In at 3.40 to 3.90 Å", "Au": "8 In (2 at 2.90, 4 at 3.02 and 2 at 3.07 Å) and 2 Ca at 3.25 Å", "In1": "4 In at 3.02 Å, 4 Au at 3.07 Å and 4 Ca at 3.47 Å [cuboctahedron]", "In2": "4 In (2 at 2.91, 1 at 2.99 and 1 at 3.02 Å), 2 Au at 3.02 Å and 4 Ca (2 at 3.40, 1 at 3.67 and 1 at 3.90 Å) [3 more In at 3.74 to 3.86 Å]", "In3": "4 In (1 at 2.87, 2 at 2.91 and 1 at 2.99 Å), 1 Au at 2.90 Å and 4 Ca (2 at 3.39 and 2 at 3.49 Å)"}, "shortest_distances_of_other_pairs_Å": {"Au–Au": 3.99}, "lowest_mixture_of_other_formulas": [{"formula": "CaIn2", "space_group": "P6_3/mmc", "share_of_atoms": 0.536, "formation_energy_eV_per_atom": -0.594, "structure_is_from": "the Materials Project"}, {"formula": "AuIn2", "space_group": "Fm-3m", "share_of_atoms": 0.321, "formation_energy_eV_per_atom": -0.312, "structure_is_from": "the Materials Project"}, {"formula": "CaAuIn2", "space_group": "Cmcm", "share_of_atoms": 0.143, "formation_energy_eV_per_atom": -0.638, "structure_is_from": "the Materials Project"}], "energy_above_that_mixture_meV_per_atom": 58}, "structure": {"cell": {"a": 4.672, "b": 11.062, "c": 13.436}, "sites": [["Ca", "2a", 0, 0, 0], ["Ca", "4i", 0, 0, 0.3092], ["Au", "4h", 0, 0.1805, 0.5], ["In", "2d", 0.5, 0, 0.5], ["In", "8l", 0, 0.2858, 0.1393], ["In", "8l", 0, 0.3704, 0.351]], "relaxed_in": "r²SCAN", "before_relaxation": {"source": "a calculated one from the Alexandria database", "space_group": "Immm", "cell": {"a": 4.801, "b": 11.145, "c": 13.329}, "sites": [["Ca", "2a", 0, 0, 0], ["Ca", "4i", 0, 0, 0.3031], ["Au", "4h", 0, 0.1694, 0.5], ["In", "2d", 0.5, 0, 0.5], ["In", "8l", 0, 0.2838, 0.1408], ["In", "8l", 0, 0.3692, 0.3559]]}}, "notes_on_the_results": {"notes": ["DFT reaches this structure both by itself and after a learned potential has taken the relaxation's first steps. No distortion of lower symmetry was looked for, except any that an order of spins or orbitals brings, so the crystal may be unstable against one.", "No moments survive from a start with parallel spins."]}, "run_times": {"relaxation_and_ground_state": ["The learned potential PET-MAD, first guess at the structure, which DFT may not use (14 atoms): 12 s on 4 vCPUs (AMD EPYC).", "r²SCAN single point, 3 runs (14 atoms): from 14 s (96 k-points, light settings) to 18 s (24 k-points, spin-polarised) on 4 vCPUs, summing to 49 s.", "r²SCAN single point, 2 runs (14 atoms): 12 s (288 k-points) and 12 s (96 k-points, spin-polarised, light settings) on 16 vCPUs (AMD EPYC).", "r²SCAN relaxation, 2 runs (14 atoms): 11 s (48 k-points, 4 steps) and 21 s (135 k-points, 6 steps) on 16 vCPUs (AMD EPYC).", "r²SCAN single point with band energies (14 atoms, 135 k-points, bands at 114 k-points): 26 s on 16 vCPUs (AMD EPYC).", "r²SCAN single point with density of states (14 atoms, 81 k-points, 648-point k-mesh for the density of states): 16 s on 16 vCPUs (AMD EPYC).", "r²SCAN+SOC single point with density of states (14 atoms, 81 k-points, 648-point k-mesh for the density of states): 67 s on 16 vCPUs (AMD EPYC).", "Together these used 48 vCPU-minutes."]}}